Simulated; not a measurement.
{"formula": "TlAuThTe3", "space_group": "Cmcm", "property": "spin–orbit splittings at the band edges", "method": {"name": "r²SCAN with spin–orbit coupling", "program": "dft", "known_error": "In our tests on 11 semiconductors with no atom heavier than tellurium, r²SCAN's split-off energies were typically 5% under the measured ones (in Carrier and Wei, arXiv:cond-mat/0403409), while its gaps are usually too narrow, and its spin splittings have had only one test against measurement (Sakano et al., arXiv:1205.3005)."}, "notes": ["The bands, and so the gap, were made self-consistent with spin–orbit coupling, with no atom moved.", "The crystal has an inversion, which with time reversal keeps every level twofold, so no band's spins are split.", "Coordinates of k are in the reciprocal axes of the conventional cell.", "The remaining notes are on the crystal's structure and ground state.", "The gap in r²SCAN+rVV10 is typically 20 to 30% too narrow, by our tests.", "With spin–orbit coupling a gap in r²SCAN+rVV10 is usually too narrow, so it needn't be nearer the real one than the gap without."], "structure": {"cell": {"a": 4.4, "b": 15.314, "c": 11.403}, "sites": [["Tl", "4c", 0, 0.2401, 0.25], ["Au", "4c", 0, 0.532, 0.25], ["Th", "4a", 0, 0, 0], ["Te", "4c", 0, 0.9169, 0.25], ["Te", "8f", 0, 0.3591, 0.556]], "relaxed_in": "r²SCAN+rVV10", "starting_structure": "a calculated one from the Open Quantum Materials Database"}, "values": {"r²SCAN_gap_without_the_coupling_eV": 1.35, "r²SCAN_gap_with_the_coupling_eV": 1.15, "valence_top_at": "near k = (0, 0.67, 0)", "conduction_bottom_at": "zone-boundary point k = (0.5, 0.5, 0)", "valence_spin_splitting_meV": 0, "valence_spin_splitting_coefficient_α_eV_Å": 0, "conduction_spin_splitting_meV": 0, "conduction_spin_splitting_coefficient_α_eV_Å": 0}, "ground_state": {"method": "r²SCAN+rVV10", "program": "dft", "energy_above_hull_meV_per_atom": 0, "magnetic_order": "none"}, "notes_on_the_results": {"notes": ["Without the coupling, neither edge is a threefold level that lies clear of the other bands, so no split-off energy is given."]}, "run_times": {"this_property": ["r²SCAN single point, 2 runs (12 atoms): 22 s (24 k-points) and 35 s (120 k-points) on 4 vCPUs (Intel Xeon).", "r²SCAN single point with band energies (12 atoms, 24 k-points, bands at 49 k-points): 10 s on 16 vCPUs (Intel Xeon).", "r²SCAN single point with band energies (12 atoms, 24 k-points, bands at 16 k-points): 31 s on 4 vCPUs (Intel Xeon).", "r²SCAN+SOC single point with band energies (12 atoms, 24 k-points, with a search for the band edges over many further k-points): 27 s on 16 vCPUs (Intel Xeon).", "Together these used 16 vCPU-minutes."]}}